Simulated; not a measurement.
{"formula": "Be2Ge2As3P", "space_group": "C2", "property": "vacancy", "of": {"defect": "P vacancy", "charge": 0}, "method": {"name": "r²SCAN supercell, relaxed in a fixed cell", "program": "dft", "known_error": "In 25 pure metals the vacancy's energy was 0.3 eV from the measured one on average and up to 1.1 eV off, and five vacancies other than O's in compounds with a gap were 0.2 to 1.1 eV too low; no alloy or metallic compound was checked, and of magnetic compounds only two oxides, whose O vacancies were 0.3 and 0.9 eV too high."}, "notes": ["It is in a supercell of 64 atoms that repeats every 10.7 Å.", "In the compound the chemical potential of P is at most its element's, and wherever it is lower, the vacancy costs less by as much.", "Only the neutral defect was calculated, though in a crystal with a gap a charged one may cost less."], "values": {"formation_energy_with_its_atom_put_in_its_element_eV": 2.83, "the_same_with_no_atom_moved_eV": 3.46, "element_as": "black P (space group Cmce; measured enthalpies usually start from red P or else from white P, which lies higher)", "change_of_net_moment_muB": 1.0}, "structure": {"cell": {"a": 11.984, "b": 5.35, "c": 5.342, "beta": 116.46}, "sites": [["Be", "4c", 0.1216, 0, 0.8631], ["Ge", "4c", 0.1235, 0.4864, 0.379], ["As", "2a", 0, 0.7696, 0], ["As", "4c", 0.2501, 0.2428, 0.2199], ["P", "2b", 0, 0.2189, 0.5]], "relaxed_in": "r²SCAN", "starting_structure": "a calculated one from the Open Quantum Materials Database"}, "ground_state": {"method": "r²SCAN", "program": "dft", "energy_above_hull_meV_per_atom": 3, "magnetic_order": "none"}, "notes_on_the_results": {"notes": ["Relaxing moves the nearest atoms: 2 Be by 0.41 Å outwards; 2 Ge by 0.30 Å inwards. The only distance that shortens by 0.4 Å or more, to under 3.6 Å, is Ge–Ge, from 3.72 to 3.22 Å.", "The crystal's gap in r²SCAN is 0.93 eV, and the vacancy leaves 1.0 empty states in it, about 0.5 eV above the valence band. Its filled levels lie up to about 0.1 eV above the valence band, so any electrons that it frees lie there or lower.", "A learned potential (PET-OMat) gave DFT its first guess, and found no other low minimum by pushing the atoms around this vacancy. From the undistorted crystal, DFT reached the same energy.", "The remaining notes are on the crystal's structure and ground state.", "At its size, the gap in r²SCAN is typically 20 to 40% too narrow, by our tests, and can be under half the real one."]}, "run_times": {"this_property": ["The learned potential PET-OMat, relaxations of a supercell with a vacancy (63 atoms, 1 defect position): 29 s on 16 vCPUs (AMD EPYC).", "r²SCAN relaxation in a fixed cell, 5 runs (9 k-points): from 32 s (63 atoms, 6 steps) to 82 s (63 atoms, spin-polarised, 4 steps) on 16 vCPUs (Intel Xeon), summing to 4.8 min.", "r²SCAN single point, 6 runs (63 atoms, spin-polarised): from 39 s (9 k-points) to 1.8 min (36 k-points) on 16 vCPUs (Intel Xeon), summing to 6.2 min.", "r²SCAN single point, 2 runs (8 atoms): 17 s (72 k-points) and 19 s (288 k-points) on 4 vCPUs.", "Together these used 3.1 vCPU-hours.", "Its runs, timed or not, include those on the perfect crystal, but not any shared ones behind its element's energy."]}}